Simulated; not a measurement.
{"formula": "ZrNiRhIr", "space_group": "Pmmm", "property": "plasma frequency and Fermi velocity", "method": {"name": "r²SCAN", "program": "The DFT code and BoltzTraP2 26.3.1", "known_error": "In our tests on 28 metals, its plasma frequencies missed the measured ones by 13% in the median and were mostly too high, most of all in the magnets Fe and FeSn, at 1.7 and 2.6 times the measured."}, "notes": ["BoltzTraP2 interpolated the bands from 559 irreducible k-points. The sums over the Fermi surface are at 300 K, without spin–orbit coupling. The plasma frequency is Drude's, unscreened. All electrons are taken to have one mean free path λ, which isn't calculated. Correlations that make electrons heavier are left out.", "These are the figures of the magnetic order that is given, and can change much with that order."], "caution": "The crystal's structure or ground state is in some doubt; see the notes after the results.", "structure": {"cell": {"a": 3.784, "b": 3.908, "c": 3.951}, "sites": [["Zr", "1a", 0, 0, 0], ["Ni", "1g", 0, 0.5, 0.5], ["Rh", "1f", 0.5, 0.5, 0], ["Ir", "1d", 0.5, 0, 0.5]], "relaxed_in": "r²SCAN", "starting_structure": "a calculated one from the Alexandria database"}, "values": {"plasma_frequency_eV": 5.06, "rms_fermi_velocity_1e5_m_per_s": 4.17, "resistivity_times_mean_free_path_1e-16_ohm_m2": 8.97, "lowest_plasma_frequency_eV": 4.57, "highest_plasma_frequency_eV": 5.5, "resistivity_times_mean_free_path_along_best_axis_1e-16_ohm_m2": 7.28, "resistivity_times_mean_free_path_along_worst_axis_1e-16_ohm_m2": 11.5, "spin_polarisation_of_current_percent": -14}, "ground_state": {"method": "r²SCAN", "program": "dft", "energy_above_hull_meV_per_atom": 16, "magnetic_order": "ferromagnetic", "kind_of_order_is_decided_in_this_method": false}, "notes_on_the_results": {"notes": ["The plasma frequency is 5.50 eV along b, 5.06 along c and 4.57 along a, with a root mean square of 5.06.", "The resistivity times λ is 7.28 × 10⁻¹⁶ Ω m² along b, 9.10 along c and 11.5 along a, with a harmonic mean of 8.97.", "The mean plasma frequency is 3.32 eV for the majority spin and 3.82 eV for the minority spin, which add in squares. In these sums the two spins have 0.52 and 0.30 states per eV and atom, with root-mean-square velocities of 3.45 and 5.17 × 10⁵ m/s. With one relaxation time, the current's spin polarisation is 14%, in favour of the minority spin.", "The remaining notes are on the crystal's structure and ground state.", "The magnetic order is undecided, since the lowest states are too close to rank with confidence. DFT often gives a metal weak moments that the real one lacks, so this one's may not be real."]}, "run_times": {"this_property": ["r²SCAN single point with band energies, 3 runs (4 atoms, 3,456 k-points, spin-polarised): from 16 s (bands at 219 k-points) to 26 s (bands at 559 k-points) on 16 vCPUs (AMD EPYC), summing to 64 s.", "BoltzTraP2, band interpolation and Boltzmann transport, 2 runs (4 atoms, 11 bands): 10 s (559 irreducible k-points) and 11 s (219 irreducible k-points) on 4 vCPUs (AMD EPYC).", "Together these used 18 vCPU-minutes."]}}